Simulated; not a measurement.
{"formula": "C2H2CdIN3S", "space_group": "Pbcn", "property": "spin–orbit splittings at the band edges", "method": {"name": "r²SCAN with spin–orbit coupling", "program": "dft", "known_error": "In our tests on 11 semiconductors with no atom heavier than tellurium, r²SCAN's split-off energies were typically 5% under the measured ones (in Carrier and Wei, arXiv:cond-mat/0403409), while its gaps are usually too narrow, and its spin splittings have had only one test against measurement (Sakano et al., arXiv:1205.3005)."}, "notes": ["The bands, and so the gap, were made self-consistent with spin–orbit coupling, with no atom moved.", "The crystal has an inversion, which with time reversal keeps every level twofold, so no band's spins are split.", "Coordinates of k are in the reciprocal axes of the conventional cell.", "The remaining notes are on the crystal's structure and ground state.", "The gap in r²SCAN+rVV10 is typically 20 to 30% too narrow, by our tests."], "values": {"r²SCAN_gap_without_the_coupling_eV": 3.77, "r²SCAN_gap_with_the_coupling_eV": 3.7, "valence_top_at": "near k = (0.38, 0, 0)", "conduction_bottom_at": "near k = (0.38, 0, 0)", "valence_spin_splitting_meV": 0, "valence_spin_splitting_coefficient_α_eV_Å": 0, "conduction_spin_splitting_meV": 0, "conduction_spin_splitting_coefficient_α_eV_Å": 0}, "structure": {"cell": {"a": 10.973, "b": 8.273, "c": 14.351}, "sites": [["Cd", "8d", 0.1806, 0.1917, 0.172], ["C", "8d", 0.0887, 0.004, 0.8508], ["C", "8d", 0.1219, 0.2626, 0.8382], ["N", "8d", 0.0627, 0.1508, 0.8894], ["N", "8d", 0.161, 0.0282, 0.778], ["N", "8d", 0.1814, 0.1912, 0.7705], ["H", "8d", 0.0144, 0.1693, 0.9496], ["H", "8d", 0.1206, 0.3908, 0.852], ["S", "8d", 0.0399, 0.1829, 0.3868], ["I", "8d", 0.1755, 0.4949, 0.0556]], "relaxed_in": "r²SCAN+rVV10", "starting_structure": "a measured one from the Crystallography Open Database"}, "ground_state": {"method": "r²SCAN+rVV10", "program": "dft", "energy_above_hull_meV_per_atom": 180, "magnetic_order": "none"}, "notes_on_the_results": {"notes": ["Without the coupling, neither edge is a threefold level that lies clear of the other bands, so no split-off energy is given."]}, "run_times": {"this_property": ["r²SCAN single point, 2 runs (80 atoms): 16 s (36 k-points) and 19 s (12 k-points) on 16 vCPUs.", "r²SCAN single point with band energies, 3 runs (80 atoms, 12 k-points): from 34 s (bands at 10 k-points) to 52 s (bands at 53 k-points) on 16 vCPUs, summing to 2.3 min.", "r²SCAN+SOC single point with band energies (80 atoms, 12 k-points, with a search for the band edges over many further k-points): 2.0 min on 16 vCPUs (Intel Xeon).", "Together these used 78 vCPU-minutes."]}}